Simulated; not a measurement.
{"formula": "ScNb4Ru5", "space_group": "P4/mmm", "property": "optical response and colour of a metal", "method": {"name": "r²SCAN", "program": "dft", "known_error": "In our tests on 21 metals, its reflectance near 633 nm missed the measured one by 4 percentage points in the median, but by 19 to 28 in copper, TiN and AuAl₂, and in an earlier test by 38 in VN."}, "notes": ["The spectrum is that of independent particles, without local fields or spin–orbit coupling. The free electrons' damping isn't calculated, but taken as 0.1 eV. The transitions between bands are smeared by 0.1 eV, and their lifetimes, which would smooth peaks and dips, are left out.", "A reflectance is a flat surface's at normal incidence, and the colour is that of its mirror reflection in daylight. They and ε are means over polarisations. The film is free-standing and has that mean ε, and the sunlight is AM1.5G. The sphere is far smaller than the wavelength, and a value for a range is a mean over photon energy. The dip is the lowest clear local minimum from 390 to 750 nm, and its place is only rough.", "These are the figures of the magnetic order that is given, and can change much with that order. The plasma energy and colour can be far off if the moments are false.", "The lowest plasmon is taken as the first energy at which ε₁ rises through zero with an ε₂ under 2, or under 5 if that zero is sharp. The strongest peak of energy loss can lie far higher. Over 8 eV ε₁ often grazes zero, so the plasmon can be many eV wide, and another zero could have counted. Its energy hasn't been tested against measurement."], "caution": "The crystal's structure or ground state is in some doubt; see the notes after the results.", "values": {"unscreened_plasma_energy_of_free_electrons_eV": 4.34, "least_unscreened_plasma_energy_over_polarisations_eV": 2.82, "polarisation_of_plasmon_and_onset": "across c", "lowest_plasmon_eV": 11.14, "interband_onset_eV": null, "reflectance_percent": {"450 nm": 62, "550 nm": 56, "633 nm": 52, "650 nm": 51}, "permittivity_at_633_nm": {"ε1": 13, "ε2": 24}, "dip_in_reflectance": {"wavelength_nm": 720, "reflectance_percent": 51}, "interband_ε2": {"0.5 eV": 100, "0.75 eV": 48, "1 eV": 30, "1.25 eV": 26, "1.5 eV": 23, "2 eV": 24, "3 eV": 27, "5 eV": 18}, "colour_CIELAB": {"L*": 79, "a*": -1, "b*": -5, "C*": 5}, "sunlight_absorbed_by_an_opaque_piece_percent": 40, "daylight_through_a_10_nm_film_percent": 14, "width_of_hyperbolic_range_eV": 0.0, "absorption_of_a_small_sphere_in_water_um2_per_um3": {"400 to 700 nm": 7.6, "700 to 1350 nm": 5.0}, "mean_interband_ε2_from_800_to_2500_nm": 39}, "structure": {"cell": {"a": 3.172, "c": 15.803}, "sites": [["Sc", "1a", 0, 0, 0], ["Nb", "2g", 0, 0, 0.2007], ["Nb", "2g", 0, 0, 0.4002], ["Ru", "1d", 0.5, 0.5, 0.5], ["Ru", "2h", 0.5, 0.5, 0.1058], ["Ru", "2h", 0.5, 0.5, 0.3031]], "relaxed_in": "r²SCAN", "starting_structure": "a calculated one from the Alexandria database"}, "ground_state": {"method": "r²SCAN", "program": "dft", "energy_above_hull_meV_per_atom": 59, "magnetic_order": "ferromagnetic", "kind_of_order_is_decided_in_this_method": false}, "notes_on_the_results": {"notes": ["The free electrons' plasma energy is 4.34 eV (4.9 across c and 2.8 along c). The plasmon is given for light polarised across c, where the crystal conducts best. That polarisation's ε₁ first rises through zero at 1.28 eV, but with an ε₂ of 26 that is too damped to count as a plasmon. The lowest zero that is sharp, or has little loss, is the plasmon at 11.14 eV.", "Up to 8 eV, the mean ε₂ of the transitions between bands has a local peak of 35 at 2.6 eV. For light polarised across c, the ε₂ of the transitions between bands is already over 1 at 0.3 eV, the lowest energy that is looked at, so no onset is given. A clear window, in which it stays under 1 just above the plasmon, is looked for only where the plasmon lies under 5 eV.", "At 633 nm, depending on the polarisation, it reflects 50% across c and 54% along c, a contrast of 3 points by the unrounded values.", "The absorption of a small sphere of it in water has no strong, clear peak between 0.5 and 5 eV, but rises to 29 μm² per μm³ by 5 eV. The sphere's plasmon needs ε₁ near −3.5 and a small ε₂.", "From 3.86 eV to 4.03 eV, ε₁ is negative for one polarisation and positive for another, and that is the widest of several such stretches. But to count as hyperbolic it has to be larger in size than ε₂ in both, and no such range is 0.05 eV wide. Within that stretch it comes nearest at 3.96 eV, where ε is −2.8 + 23i across c and 0.49 + 21i along c.", "The remaining notes are on the crystal's structure and ground state.", "The magnetic order is undecided, since the lowest states are too close to rank with confidence. DFT often gives a metal weak moments that the real one lacks, so this one's may not be real.", "The ground state leaves out spin–orbit coupling, which is strong on Ru, and can change or remove the moments, and with them the order and any gap."]}, "run_times": {"this_property": ["r²SCAN single point with independent-particle optics (10 atoms, 576 k-points, 288-point k-mesh for the optics, 174 bands, k·p interpolation between the k-points, spin-polarised): 68 s on 16 vCPUs (AMD EPYC)."]}}